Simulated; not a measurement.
{"material": "amorphous SiO₂/largely crystalline HfO₂ with an oxide layer of 75% Ho and 25% Nb", "family": "dipole layers between amorphous silica and largely crystalline hafnia", "design": {"dopant": "Nb", "codopant": "Ho", "share": 75}, "added_cations_1e14_per_cm2": {"Ho": 5.44, "Nb": 1.81}, "method": "Learned potentials made this structure. NEP89 quenched the two films, and PET-MAD relaxed them, and then, with every mass set to 25 u, melted the middle of the stack at 5000 K, held it at 3200 K for 4.5 ps, cooled it to 1400 K in 9 ps and then to 100 K, and relaxed it. r²SCAN in our DFT code at 500 eV (PAW, Γ point, dipole correction) then relaxed it for up to 12 steps, towards 0.12 eV/Å. Atoms tagged 0 stayed where the potentials put them, and those tagged 2 moved as one body. The undoped stacks' and crystalline oxides' values were calculated beforehand in our DFT code, with the same PAW files. A threshold shift is the vacuum step of a blank, which is the same stack with a layer of HfO₂, less this stack's. The learned potential is poor for open 4f shells, so it melted Y in place of Ho, and only the DFT relaxation tells the two apart. There Ho is trivalent, with its 4f electrons held in the core, so their levels are left out of the gap.", "check_against_measurements": "This method missed its check: for six elements, differences between mean shifts were 0.32 V off, where 0.25 was allowed and predicting no change gives 0.44. That supports a large change's direction, and not its size. The other quantities are unchecked. No measured shift was compared for Ho. No measured shift was compared for Nb.", "limits": "There is no silicon channel, gate metal or fixed charge, and the layer was put at the interface by hand. The potentials have no explicit long-range electrostatics. PET-MAD's energies favour large dipoles more than r²SCAN's do, so it probably exaggerates differences between layers. The slab's free faces can set its gap. The melt's height is fixed by an assumed volume for each oxide, which the added thickness mostly repeats.", "note": "This is one small glass. Its step scatters from glass to glass by 0.6 to 1.2 V, depending on the layer, so only the mean of many is a prediction. A state's shares are as our DFT code divides it among the atoms, and another division would give other shares.", "caution": "Some of these results are doubtful; see the notes after them.", "zero_of_the_shifts": "The blank only adds HfO₂ to HfO₂, which should shift nothing, yet its vacuum step lies 0.26 ± 0.05 V from that of the stack with no layer, for an unknown cause. So the zero of these shifts is unsure by about that much, and those from the blank were mostly more negative than the measured ones.", "threshold_shift_of_all_cells_V": {"mean": -0.393, "standard_error": 0.077, "cells": 127, "mean_from_the_stack_with_no_layer": -0.137}, "r2SCAN": {"vacuum_step_hafnia_less_silica_eV": -0.739, "slab_gap_eV": 3.168, "highest_filled_state_shares": {"Si": 0.02, "O": 0.94, "Hf": 0.0, "Nb": 0.0, "Ho": 0.04}, "lowest_empty_state_shares": {"Si": 0.0, "O": 0.34, "Hf": 0.05, "Nb": 0.56, "Ho": 0.03}, "threshold_shift_V": -0.113, "largest_force_left_eV_per_angstrom": 0.081, "dopants": {"Ho": {"effective_coordination_number": 4.82, "oxygen_bond_angstrom": 2.213, "share_of_its_oxygens_on_Si": 0.54, "share_of_its_oxygens_on_Hf": 0.46}, "Nb": {"effective_coordination_number": 5.2, "oxygen_bond_angstrom": 1.932, "share_of_its_oxygens_on_Si": 0.09, "share_of_its_oxygens_on_Hf": 0.73}}, "Si_O_Si_bridges": 41, "oxygens_on_one_Si": 14, "O_O_bonds": 0}, "structure_from_the_learned_potentials": {"cell_angstrom": [10.5, 10.5, 29.0], "elements": "Si O Si O O O O O O Si O O O O Si Si O Si O Si O O O O Si O Si Si O O Si O O Si Si Si O O O Si O Si O O O Si Si Si Si O O O O O O O O O O O Si Si O O Si O O Si O O O O O O O Hf Hf O O Hf O O O Hf O O Hf O Hf O O Hf O Hf O O Hf Hf O O Hf O O Hf O O O O Hf Hf Hf O O O O O Hf O Hf O O O O O O O O Hf Hf O O O Hf Hf Hf O O O O O O Hf Hf O O O Nb O O O Nb Ho O Ho O Ho O O Ho Ho O Ho O O O O", "tags": "0001010000110101000111100111100111110110010100100001100100011101111000111121211111212121212121111122121121212222111221222221121112212212122212221111111111111111111111", "positions_angstrom": [[9.522, 5.212, 6.242], [1.116, 10.161, 7.452], [8.882, 2.516, 6.235], [2.052, 0.028, 14.604], [2.77, 6.05, 5.409], [8.394, 5.897, 12.378], [8.828, 3.955, 5.458], [6.67, 3.954, 8.808], [2.35, 8.626, 5.527], [1.227, 9.735, 5.862], [6.38, 6.903, 14.635], [0.959, 7.832, 15.788], [7.623, 1.512, 5.968], [4.192, 8.439, 9.736], [9.323, 7.994, 6.181], [3.317, 4.551, 9.022], [2.025, 3.406, 5.147], [4.542, 7.228, 8.692], [2.175, 1.933, 7.198], [2.786, 9.328, 10.026], [8.357, 3.166, 12.123], [2.006, 4.824, 9.933], [0.032, 6.675, 10.094], [5.944, 7.46, 7.874], [6.15, 8.318, 6.494], [2.798, 9.296, 11.614], [9.971, 8.47, 15.319], [0.026, 8.042, 9.195], [2.794, 0.338, 9.37], [8.635, 5.38, 7.609], [1.447, 2.0, 5.74], [8.468, 1.07, 10.418], [6.188, 2.291, 10.696], [6.229, 0.721, 14.071], [8.966, 4.623, 11.649], [1.068, 5.74, 10.983], [1.71, 0.561, 5.019], [4.179, 3.218, 9.322], [4.584, 1.02, 13.817], [3.375, 7.465, 5.978], [9.518, 6.581, 5.399], [7.552, 1.89, 11.491], [7.717, 8.217, 6.074], [4.339, 5.83, 9.467], [3.365, 7.484, 7.603], [2.111, 4.739, 6.123], [1.716, 6.504, 16.38], [8.258, 4.146, 8.584], [6.875, 0.624, 7.134], [3.033, 4.495, 7.418], [9.944, 7.774, 7.688], [7.064, 0.936, 12.661], [1.975, 6.604, 11.988], [5.924, 9.937, 6.586], [8.842, 2.826, 7.833], [0.174, 1.148, 9.062], [4.935, 7.755, 5.522], [0.576, 4.932, 6.621], [10.242, 9.147, 5.493], [9.632, 9.285, 9.767], [9.225, 0.285, 9.231], [5.729, 2.705, 9.223], [5.98, 1.523, 8.126], [2.319, 2.47, 14.902], [3.324, 1.082, 14.884], [8.911, 4.443, 10.013], [6.671, 9.74, 14.471], [1.67, 0.915, 8.35], [10.326, 1.927, 5.863], [8.086, 10.448, 7.979], [0.173, 4.668, 11.92], [1.584, 8.485, 9.366], [1.447, 3.445, 20.098], [9.846, 2.992, 15.107], [1.449, 4.556, 23.976], [10.138, 7.746, 19.901], [8.454, 6.001, 22.446], [10.104, 6.316, 18.511], [7.164, 8.557, 17.613], [1.295, 4.916, 18.668], [0.855, 5.134, 16.506], [6.714, 0.668, 18.39], [6.697, 2.166, 21.97], [10.188, 2.304, 19.805], [1.442, 2.113, 23.913], [6.785, 3.494, 18.068], [3.198, 3.409, 23.552], [3.229, 4.1, 18.384], [6.699, 3.416, 23.556], [10.131, 3.736, 18.332], [4.952, 9.807, 23.973], [8.45, 10.149, 18.076], [10.196, 7.408, 21.955], [3.15, 7.627, 19.727], [8.617, 0.946, 20.081], [1.544, 6.214, 20.27], [6.764, 2.146, 19.786], [3.345, 2.569, 19.932], [6.702, 10.136, 22.159], [8.455, 9.813, 23.97], [8.518, 4.934, 18.767], [3.202, 4.88, 22.161], [10.157, 8.734, 13.727], [6.717, 7.722, 19.823], [10.198, 10.135, 22.149], [8.755, 1.488, 17.094], [3.197, 2.158, 21.965], [2.88, 9.099, 18.219], [4.952, 0.75, 22.45], [10.202, 8.662, 23.539], [1.45, 0.747, 22.438], [10.19, 2.162, 21.959], [3.918, 7.852, 13.887], [2.621, 5.964, 15.128], [8.433, 6.299, 20.374], [8.45, 2.12, 23.922], [4.952, 5.998, 22.449], [4.004, 0.75, 16.283], [3.203, 8.661, 23.543], [6.712, 7.414, 21.964], [3.205, 7.407, 21.96], [3.204, 10.132, 22.152], [4.946, 4.559, 23.981], [1.502, 8.772, 20.291], [0.503, 1.192, 18.086], [1.451, 7.365, 23.908], [5.157, 3.522, 20.0], [5.114, 4.854, 18.481], [8.007, 2.979, 16.134], [8.461, 7.37, 23.921], [6.701, 4.886, 22.167], [4.975, 1.071, 20.328], [8.45, 0.754, 22.444], [1.451, 5.993, 22.442], [7.178, 6.797, 16.468], [4.945, 2.116, 23.926], [8.41, 3.476, 20.148], [4.957, 7.366, 23.919], [8.451, 4.564, 23.977], [10.2, 4.88, 22.156], [4.711, 6.177, 20.042], [6.707, 8.663, 23.549], [10.197, 3.41, 23.548], [1.453, 9.807, 23.963], [6.794, 6.178, 18.49], [4.593, 5.312, 13.167], [1.539, 10.256, 18.929], [9.629, 9.818, 16.131], [8.355, 8.836, 19.874], [6.755, 1.992, 15.022], [4.555, 6.266, 14.663], [4.734, 10.391, 18.088], [8.165, 5.028, 16.616], [1.87, 8.673, 13.444], [3.015, 1.119, 18.656], [4.363, 7.196, 11.756], [2.44, 6.637, 17.835], [6.234, 7.89, 11.753], [7.696, 7.991, 13.18], [1.08, 4.17, 14.493], [8.798, 7.403, 15.458], [0.314, 1.195, 15.918], [1.254, 0.908, 20.434], [4.975, 8.682, 19.666], [10.366, 9.264, 18.502], [5.17, 5.741, 16.539]]}, "structure_after_r2SCAN": {"cell_angstrom": [10.5, 10.5, 29.0], "elements": "Si O Si O O O O O O Si O O O O Si Si O Si O Si O O O O Si O Si Si O O Si O O Si Si Si O O O Si O Si O O O Si Si Si Si O O O O O O O O O O O Si Si O O Si O O Si O O O O O O O Hf Hf O O Hf O O O Hf O O Hf O Hf O O Hf O Hf O O Hf Hf O O Hf O O Hf O O O O Hf Hf Hf O O O O O Hf O Hf O O O O O O O O Hf Hf O O O Hf Hf Hf O O O O O O Hf Hf O O O Nb O O O Nb Ho O Ho O Ho O O Ho Ho O Ho O O O O", "tags": "0001010000110101000111100111100111110110010100100001100100011101111000111121211111212121212121111122121121212222111221222221121112212212122212221111111111111111111111", "positions_angstrom": [[9.522, 5.212, 6.242], [1.116, 10.161, 7.452], [8.882, 2.516, 6.235], [2.1, -0.65, 14.71], [2.77, 6.05, 5.409], [8.379, 5.642, 12.389], [8.828, 3.955, 5.458], [6.67, 3.954, 8.808], [2.35, 8.626, 5.527], [1.227, 9.735, 5.862], [6.342, 6.486, 14.568], [1.014, 7.001, 15.605], [7.623, 1.512, 5.968], [4.187, 8.412, 9.757], [9.323, 7.994, 6.181], [3.321, 4.514, 9.007], [2.025, 3.406, 5.147], [4.542, 7.228, 8.692], [2.175, 1.933, 7.198], [2.766, 9.275, 10.066], [8.397, 2.952, 12.138], [1.964, 4.689, 9.858], [0.021, 6.592, 10.055], [5.944, 7.46, 7.874], [6.15, 8.318, 6.494], [2.742, 9.167, 11.651], [10.028, 7.674, 15.198], [0.027, 7.994, 9.2], [2.757, 0.297, 9.401], [8.635, 5.38, 7.609], [1.447, 2.0, 5.74], [8.458, 1.009, 10.377], [6.195, 2.278, 10.695], [6.184, 0.287, 13.91], [8.986, 4.411, 11.646], [1.04, 5.595, 10.91], [1.71, 0.561, 5.019], [4.191, 3.193, 9.309], [4.528, 0.451, 13.702], [3.375, 7.465, 5.978], [9.518, 6.581, 5.399], [7.517, 1.741, 11.473], [7.717, 8.217, 6.074], [4.305, 5.814, 9.448], [3.365, 7.484, 7.603], [2.111, 4.739, 6.123], [1.795, 5.68, 16.186], [8.258, 4.146, 8.584], [6.875, 0.624, 7.134], [3.033, 4.495, 7.418], [9.944, 7.774, 7.688], [6.968, 0.682, 12.512], [2.012, 6.434, 11.858], [5.924, 9.937, 6.586], [8.842, 2.826, 7.833], [0.168, 1.138, 9.051], [4.935, 7.755, 5.522], [0.576, 4.932, 6.621], [10.242, 9.147, 5.493], [9.646, 9.249, 9.758], [9.236, 0.244, 9.211], [5.743, 2.699, 9.225], [5.98, 1.523, 8.126], [2.37, 1.775, 14.933], [3.382, 0.413, 14.897], [8.918, 4.327, 10.015], [6.752, 9.344, 14.26], [1.67, 0.915, 8.35], [10.326, 1.927, 5.863], [8.086, 10.448, 7.979], [0.184, 4.496, 11.842], [1.583, 8.431, 9.36], [1.494, 2.544, 19.898], [9.906, 2.193, 14.94], [1.495, 3.612, 23.784], [10.187, 6.834, 19.732], [8.5, 5.057, 22.254], [10.163, 5.422, 18.337], [7.243, 7.695, 17.467], [1.356, 4.022, 18.472], [0.912, 4.318, 16.316], [6.766, -0.207, 18.229], [6.744, 1.222, 21.778], [10.242, 1.409, 19.621], [1.489, 1.169, 23.721], [6.884, 2.652, 17.875], [3.244, 2.465, 23.36], [3.274, 3.206, 18.17], [6.745, 2.472, 23.364], [10.185, 2.845, 18.124], [4.998, 8.863, 23.78], [8.518, 9.313, 17.929], [10.242, 6.464, 21.763], [3.217, 6.722, 19.55], [8.677, 0.04, 19.884], [1.598, 5.3, 20.077], [6.817, 1.271, 19.596], [3.386, 1.678, 19.736], [6.748, 9.191, 21.967], [8.501, 8.869, 23.778], [8.572, 4.059, 18.586], [3.248, 3.936, 21.968], [10.193, 8.124, 13.646], [6.781, 6.83, 19.647], [10.245, 9.191, 21.957], [8.747, 0.651, 16.866], [3.243, 1.214, 21.773], [2.946, 8.217, 18.049], [4.998, -0.194, 22.258], [10.248, 7.718, 23.346], [1.496, -0.197, 22.246], [10.237, 1.218, 21.767], [3.862, 7.324, 13.866], [2.708, 5.152, 14.935], [8.476, 5.39, 20.186], [8.496, 1.176, 23.73], [4.998, 5.054, 22.257], [4.221, 0.037, 16.193], [3.25, 7.717, 23.351], [6.758, 6.47, 21.772], [3.252, 6.463, 21.768], [3.25, 9.187, 21.96], [4.992, 3.615, 23.788], [1.569, 7.864, 20.127], [0.469, 0.259, 17.944], [1.498, 6.421, 23.716], [5.211, 2.622, 19.75], [5.162, 3.968, 18.231], [8.067, 2.231, 15.985], [8.508, 6.426, 23.729], [6.747, 3.942, 21.975], [5.006, 0.17, 20.115], [8.496, -0.19, 22.252], [1.497, 5.049, 22.25], [7.221, 5.991, 16.304], [4.991, 1.172, 23.734], [8.471, 2.576, 19.96], [5.003, 6.422, 23.727], [8.498, 3.62, 23.785], [10.247, 3.936, 21.964], [4.745, 5.251, 19.824], [6.753, 7.719, 23.356], [10.244, 2.466, 23.356], [1.499, 8.863, 23.771], [6.833, 5.299, 18.302], [4.71, 4.999, 12.82], [1.568, 9.327, 18.764], [9.698, 8.988, 16.061], [8.412, 7.938, 19.736], [6.653, 1.536, 14.888], [4.596, 5.682, 14.457], [4.774, 9.542, 18.002], [8.258, 4.243, 16.435], [1.862, 8.18, 13.346], [3.008, 0.236, 18.47], [4.398, 7.018, 11.703], [2.512, 5.769, 17.644], [6.287, 7.608, 11.65], [7.675, 7.614, 13.162], [1.119, 3.361, 14.397], [8.834, 6.635, 15.28], [0.301, 0.398, 15.805], [1.291, -0.009, 20.253], [5.031, 7.781, 19.514], [10.419, 8.332, 18.355], [5.258, 4.922, 16.274]]}, "notes_on_the_results": {"known_limit": "Where our DFT code holds a lanthanide's 4f shell in the core, it uses pslibrary's PAW files with an added f projector. That projector was set by agreement with VASP, so a repeat in VASP isn't wholly independent. "}, "run_times": ["melt and quench of 2 cells with the learned potential PET-MAD, 64 runs (166 atoms): 2,017 to 4,886 s each on 4 vCPUs (AMD EPYC, Intel Xeon).", "r²SCAN relaxation in our DFT code, 128 runs (166 atoms): 128 to 1,450 s each on 16 vCPUs (AMD EPYC, Intel Xeon).", "HSE06 single point in our DFT code, 4 runs (166 atoms): 413 to 630 s each on 16 vCPUs (AMD EPYC)."]}